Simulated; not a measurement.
{"formula": "KNbWO6", "space_group": "Ima2", "property": "band gap", "method": {"name": "HSE06, without phonons or spin–orbit coupling, but for the values that name the coupling", "program": "dft", "known_error": "In our tests on 35 oxides of early transition metals to which it gave over 4 eV, HSE06's gap was always wider than the measured one, mostly an edge of absorption, by 1.0 eV on average."}, "notes": ["The change that spin–orbit coupling makes to the gap is from HSE06 made self-consistent with it.", "Coordinates of k are in the reciprocal axes of the conventional cell."], "caution": "The crystal's structure or ground state is in some doubt; see the notes after the results.", "values": {"band_gap_eV": 4.67, "gap_type": "indirect, but nearly direct", "valence_top_at": "zone-boundary point k = (0.5, 0.5, 0)", "conduction_bottom_at": "zone-boundary point k = (0, 1, 0)", "least_direct_gap_eV": 4.69, "least_direct_gap_at": "zone-boundary point k = (0, 1, 0)", "band_gap_with_spin_orbit_eV": 4.57, "least_direct_gap_with_spin_orbit_eV": 4.59}, "structure": {"cell": {"a": 7.332, "b": 10.204, "c": 7.603}, "sites": [["K", "4b", 0.25, 0.1635, 0], ["Nb", "4a", 0, 0, 0.3838], ["W", "4b", 0.25, 0.7521, 0.6549], ["O", "4b", 0.25, 0.067, 0.3584], ["O", "4b", 0.25, 0.6815, 0.369], ["O", "8c", 0.0676, 0.6295, 0.6822], ["O", "8c", 0.0697, 0.63, 0.0498]], "relaxed_in": "r²SCAN", "starting_structure": "a calculated one from the Materials Project"}, "ground_state": {"method": "r²SCAN", "program": "dft", "energy_above_hull_meV_per_atom": 0, "band_gap_eV": 3.68, "band_gap_with_spin_orbit_eV": 3.57, "magnetic_order": "none"}, "notes_on_the_results": {"notes": ["The remaining notes are on the crystal's structure and ground state.", "The crystal's relaxation moved far from the starting structure."]}, "run_times": {"this_property": ["HSE06 single point with band energies, 2 runs (18 atoms): 33 s (3×3×3 k-mesh, bands at 6 k-points) and 48 s (16 k-points, bands at 3 k-points) on 16 vCPUs (Intel Xeon).", "HSE06+SOC single point with band energies (18 atoms, 16 k-points, bands at 3 k-points): 3.9 min on 16 vCPUs (Intel Xeon).", "Together these used 83 vCPU-minutes."]}}